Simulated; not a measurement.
{"material": "amorphous Zn₀.₈Al₀.₂O₁.₁ on GaSb", "family": "amorphous insulators on silicon, germanium and other cubic channels", "design": {"channel": "GaSb", "host": "Zn", "guest": "Al", "share": 0.2, "nitrogen": 0}, "what": "one cell of amorphous Zn₀.₈Al₀.₂O₁.₁", "formula": "Al14Zn56O77", "method": "Quenched from the melt with the learned potential PET-MAD, which also gave the vibrations, and relaxed with its cell in r²SCAN (our DFT code). The gap with vibrations is from one snapshot, so its difference from the gap at rest is noisy. A gap is at Γ. It passes over one filled level for every 20 anions, and up to as many empty ones that are spread over fewer than ten atoms. The optical permittivity is from r²SCAN in VASP.", "check_against_measurements": {"summary": "This method failed its check, against internal photoemission from one group on 12 channels and photoemission from seven groups on silicon. Between channels, a change in the insulator's conduction edge over the channel's valence edge was 0.68 eV off (root mean square), where 0.5 was allowed and predicting no change gives 0.70. A change of insulator was 0.69 eV off for electrons, against 0.64, and 0.87 for holes, against 0.92. Without silica, both were about twice as far off as predicting no change. Against internal photoemission, the conduction edges of insulators other than silica lay 0.5 eV too low on silicon, on average, and 0.5 eV too high on germanium. Barriers for holes were 0.7 eV too high on average, and Al₂O₃'s and HfO₂'s on silicon 0.9 to 2.3 eV too high. Nine of the alloy channels weren't compared, SiGe among them. The channel's gap, which the barrier for electrons subtracts, is unchecked, as are the density, the permittivity and the bonds.", "properties": {}}, "caveats": ["By our own rule, a cell is partly crystallised if its cations' strongest Bragg peak is over half a perfect crystal's. Glassy ones have 0.15 to 0.4 of it, and some lie between.", "The hybrid's gaps of these glasses can miss those of real films by about 2 eV either way. Silica's is 9.9 eV against a measured 8.9 (Afanas'ev and Stesmans, 2000)."], "quench_ps": 15.6, "partly_crystallised": false, "density_g_cm3": 4.624, "optical_permittivity_zz": 3.559, "gap_ev": {"r2scan": 1.887, "hse06": 3.105, "dielectric_dependent_pbe0": 4.136, "dielectric_dependent_pbe0_with_vibrations": 4.005}, "cations": {"Al": {"anions_around": 4.143, "median_bond_angstrom": 1.767}, "Zn": {"anions_around": 3.946, "median_bond_angstrom": 1.979}}, "largest_force_left_ev_angstrom": 0.04, "structure_from_learned_potential": {"lattice_angstrom": [[12.438, 0.0, 0.0], [0.0, 12.438, 0.0], [0.0, 0.0, 12.438]], "sites_fractional": [["O", 0.594, 0.5886, 0.3747], ["O", 0.0732, 0.5267, 0.4407], ["Zn", 0.74, 0.05, 0.3859], ["O", 0.6128, 0.6559, 0.6324], ["O", 0.2706, 0.9962, 0.4524], ["O", 0.6934, 0.552, 0.8244], ["Al", 0.3535, 0.7624, 0.3955], ["Zn", 0.728, 0.403, 0.8426], ["Zn", 0.2713, 0.3016, 0.6326], ["Zn", 0.9677, 0.0296, 0.8494], ["Zn", 0.261, 0.6907, 0.9582], ["O", 0.4567, 0.4222, 0.4743], ["O", 0.0257, 0.3726, 0.5883], ["O", 0.4413, 0.4469, 0.2568], ["Zn", 0.2466, 0.799, 0.1646], ["Zn", 0.3317, 0.5294, 0.7104], ["O", 0.0389, 0.7794, 0.7719], ["O", 0.0791, 0.9326, 0.3343], ["Zn", 0.6887, 0.6203, 0.4971], ["Zn", 0.8863, 0.8964, 0.0727], ["O", 0.2438, 0.837, 0.8975], ["O", 0.7997, 0.3103, 0.7252], ["O", 0.2413, 0.4487, 0.6191], ["Zn", 0.4808, 0.1368, 0.237], ["Al", 0.6184, 0.6712, 0.2598], ["O", 0.8567, 0.0202, 0.7424], ["O", 0.9962, 0.9312, 0.9695], ["O", 0.6195, 0.283, 0.8632], ["O", 0.8899, 0.5577, 0.0758], ["Al", 0.4826, 0.7154, 0.0601], ["Al", 0.694, 0.2808, 0.2053], ["O", 0.1065, 0.611, 0.635], ["Al", 0.821, 0.1049, 0.1465], ["O", 0.2282, 0.2061, 0.7542], ["O", 0.7365, 0.7816, 0.5012], ["O", 0.765, 0.9855, 0.0965], ["Zn", 0.6069, 0.8491, 0.4395], ["O", 0.9575, 0.0694, 0.173], ["O", 0.1387, 0.7016, 0.2302], ["Zn", 0.1717, 0.2186, 0.3622], ["O", 0.2212, 0.7566, 0.4512], ["Al", 0.8259, 0.6753, 0.123], ["Zn", 0.9111, 0.2841, 0.828], ["O", 0.5995, 0.9633, 0.9104], ["Zn", 0.1378, 0.8972, 0.4756], ["Zn", 0.7608, 0.7437, 0.6582], ["O", 0.2205, 0.4936, 0.1403], ["O", 0.8885, 0.6618, 0.6292], ["Zn", 0.7713, 0.4966, 0.3173], ["O", 0.7447, 0.7435, 0.026], ["O", 0.6115, 0.0034, 0.4424], ["Zn", 0.8833, 0.8361, 0.4685], ["Zn", 0.2378, 0.9955, 0.8857], ["Zn", 0.0166, 0.8046, 0.2679], ["O", 0.4572, 0.8755, 0.7158], ["Zn", 0.3582, 0.9255, 0.5764], ["O", 0.2292, 0.8587, 0.6501], ["O", 0.2332, 0.1356, 0.2549], ["Al", 0.3395, 0.1209, 0.4712], ["Zn", 0.7291, 0.9536, 0.7844], ["O", 0.1055, 0.6584, 0.9785], ["O", 0.2858, 0.5667, 0.8653], ["O", 0.1655, 0.3804, 0.9334], ["O", 0.4374, 0.1682, 0.3777], ["O", 0.6163, 0.2232, 0.5775], ["Zn", 0.2762, 0.0833, 0.1161], ["O", 0.4055, 0.079, 0.5943], ["Zn", 0.2227, 0.7035, 0.5977], ["Al", 0.4685, 0.5231, 0.3784], ["O", 0.3555, 0.6787, 0.6743], ["Zn", 0.82, 0.4052, 0.0808], ["Zn", 0.0979, 0.1434, 0.7097], ["Zn", 0.8, 0.4029, 0.591], ["Zn", 0.8913, 0.2736, 0.3243], ["Zn", 0.444, 0.556, 0.9], ["O", 0.6109, 0.0532, 0.7189], ["O", 0.8039, 0.5173, 0.468], ["Zn", 0.9173, 0.5371, 0.9308], ["O", 0.6595, 0.3888, 0.1027], ["O", 0.541, 0.6239, 0.1507], ["Zn", 0.0736, 0.8017, 0.9241], ["Zn", 0.4797, 0.9977, 0.0062], ["Zn", 0.3271, 0.8012, 0.7733], ["O", 0.7528, 0.6321, 0.2371], ["Al", 0.6095, 0.5389, 0.7115], ["Zn", 0.1339, 0.5174, 0.8713], ["Zn", 0.4742, 0.3177, 0.357], ["O", 0.1916, 0.1059, 0.9886], ["Zn", 0.4774, 0.8912, 0.2224], ["O", 0.9969, 0.5511, 0.8085], ["Zn", 0.674, 0.6942, 0.8918], ["O", 0.2504, 0.2277, 0.4945], ["Zn", 0.6686, 0.8815, 0.0314], ["Zn", 0.4907, 0.745, 0.6296], ["Al", 0.5162, 0.9764, 0.7949], ["Zn", 0.1081, 0.5971, 0.1189], ["Zn", 0.6904, 0.2706, 0.4562], ["O", 0.7162, 0.8033, 0.7879], ["O", 0.9204, 0.7755, 0.1548], ["O", 0.4474, 0.8144, 0.4912], ["Al", 0.1129, 0.4812, 0.5691], ["O", 0.5878, 0.8049, 0.2916], ["Zn", 0.2285, 0.9799, 0.2944], ["O", 0.7783, 0.1548, 0.2787], ["O", 0.8206, 0.3737, 0.2384], ["O", 0.8426, 0.2856, 0.483], ["O", 0.0137, 0.1819, 0.8511], ["O", 0.3743, 0.6279, 0.3544], ["O", 0.3419, 0.8505, 0.2853], ["Zn", 0.5191, 0.353, 0.598], ["Al", 0.9785, 0.2593, 0.5234], ["Zn", 0.4772, 0.3501, 0.8423], ["O", 0.8578, 0.3903, 0.9301], ["Zn", 0.3723, 0.1448, 0.7394], ["Zn", 0.2825, 0.4267, 0.0176], ["Zn", 0.6398, 0.2479, 0.0108], ["O", 0.0205, 0.8997, 0.5798], ["Al", 0.0972, 0.8844, 0.6975], ["Zn", 0.5623, 0.0771, 0.566], ["O", 0.973, 0.7317, 0.4026], ["O", 0.019, 0.2139, 0.3859], ["O", 0.482, 0.4957, 0.7584], ["Zn", 0.9135, 0.0198, 0.597], ["O", 0.3434, 0.6959, 0.0914], ["Zn", 0.1246, 0.6527, 0.3776], ["O", 0.5158, 0.6846, 0.9277], ["O", 0.7838, 0.224, 0.083], ["O", 0.8729, 0.9952, 0.4398], ["O", 0.4221, 0.0304, 0.1429], ["O", 0.6505, 0.44, 0.6226], ["O", 0.3997, 0.0388, 0.8568], ["Zn", 0.3298, 0.5675, 0.2133], ["O", 0.1137, 0.9973, 0.7792], ["O", 0.4247, 0.2895, 0.7086], ["Zn", 0.6761, 0.2072, 0.7257], ["O", 0.1948, 0.9393, 0.1346], ["Zn", 0.0749, 0.0233, 0.0789], ["Zn", 0.5266, 0.4597, 0.1234], ["O", 0.4361, 0.4215, 0.9862], ["O", 0.0012, 0.1452, 0.5973], ["O", 0.5855, 0.1965, 0.15], ["O", 0.6316, 0.3225, 0.3303], ["O", 0.5187, 0.85, 0.0777], ["Al", 0.9987, 0.6559, 0.7146], ["Zn", 0.1558, 0.234, 0.9031], ["Zn", 0.9823, 0.0533, 0.3321], ["Zn", 0.9342, 0.6028, 0.4838]]}, "structure_after_r2scan": {"lattice_angstrom": [[12.208, -0.099, 0.013], [-0.099, 12.478, 0.004], [0.013, 0.004, 12.427]], "sites_fractional": [["O", 0.5876, 0.5949, 0.3763], ["O", 0.0819, 0.5206, 0.4351], ["Zn", 0.7349, 0.0556, 0.385], ["O", 0.6147, 0.6531, 0.6304], ["O", 0.2751, 0.0008, 0.4522], ["O", 0.696, 0.5521, 0.825], ["Al", 0.3541, 0.7649, 0.3922], ["Zn", 0.7393, 0.4081, 0.8482], ["Zn", 0.2712, 0.2975, 0.6367], ["Zn", 0.9608, 0.0278, 0.852], ["Zn", 0.2388, 0.6746, 0.9552], ["O", 0.4508, 0.4284, 0.4787], ["O", 0.0065, 0.3798, 0.5862], ["O", 0.4348, 0.4489, 0.2587], ["Zn", 0.2462, 0.7973, 0.1587], ["Zn", 0.3393, 0.5302, 0.7046], ["O", 0.0324, 0.7738, 0.7689], ["O", 0.0818, 0.9398, 0.3358], ["Zn", 0.6928, 0.6159, 0.4951], ["Zn", 0.8794, 0.8945, 0.0789], ["O", 0.2399, 0.8289, 0.8975], ["O", 0.8081, 0.3122, 0.7339], ["O", 0.218, 0.4414, 0.653], ["Zn", 0.4623, 0.1458, 0.2393], ["Al", 0.6169, 0.6712, 0.258], ["O", 0.8555, 0.0243, 0.7384], ["O", 0.9878, 0.931, 0.9718], ["O", 0.6203, 0.2884, 0.8649], ["O", 0.9147, 0.5633, 0.0912], ["Al", 0.4762, 0.7137, 0.0565], ["Al", 0.6937, 0.2877, 0.2042], ["O", 0.1044, 0.6143, 0.6239], ["Al", 0.814, 0.1057, 0.1452], ["O", 0.2284, 0.1996, 0.7572], ["O", 0.7412, 0.7794, 0.5018], ["O", 0.7569, 0.9845, 0.0989], ["Zn", 0.6121, 0.8469, 0.4388], ["O", 0.954, 0.0735, 0.1728], ["O", 0.1379, 0.7009, 0.2299], ["Zn", 0.1797, 0.2139, 0.358], ["O", 0.2208, 0.7642, 0.4489], ["Al", 0.8311, 0.6737, 0.1291], ["Zn", 0.9187, 0.2909, 0.843], ["O", 0.603, 0.957, 0.9077], ["Zn", 0.1387, 0.9034, 0.4773], ["Zn", 0.7643, 0.7405, 0.6578], ["O", 0.2052, 0.4995, 0.1325], ["O", 0.8834, 0.6454, 0.6298], ["Zn", 0.7549, 0.4842, 0.3157], ["O", 0.752, 0.7399, 0.0276], ["O", 0.6096, 0.0001, 0.4463], ["Zn", 0.8879, 0.839, 0.4693], ["Zn", 0.2365, 0.987, 0.8852], ["Zn", 0.0234, 0.8081, 0.2724], ["O", 0.4582, 0.8732, 0.715], ["Zn", 0.3612, 0.9254, 0.5761], ["O", 0.2273, 0.8596, 0.6511], ["O", 0.2598, 0.1381, 0.2553], ["Al", 0.3449, 0.1251, 0.477], ["Zn", 0.73, 0.9513, 0.7845], ["O", 0.0829, 0.6656, 0.9844], ["O", 0.2822, 0.5572, 0.8632], ["O", 0.1585, 0.371, 0.9248], ["O", 0.4479, 0.1761, 0.3882], ["O", 0.6164, 0.2266, 0.5806], ["Zn", 0.2808, 0.0763, 0.1129], ["O", 0.4063, 0.0792, 0.5997], ["Zn", 0.223, 0.7088, 0.5934], ["Al", 0.4602, 0.5273, 0.3789], ["O", 0.3546, 0.6781, 0.6716], ["Zn", 0.8289, 0.4147, 0.0836], ["Zn", 0.0937, 0.1374, 0.7148], ["Zn", 0.8203, 0.4048, 0.5964], ["Zn", 0.893, 0.2719, 0.3224], ["Zn", 0.4439, 0.5559, 0.8981], ["O", 0.6124, 0.0561, 0.7211], ["O", 0.8051, 0.512, 0.4614], ["Zn", 0.9631, 0.5438, 0.9428], ["O", 0.6642, 0.3995, 0.1028], ["O", 0.534, 0.6257, 0.1505], ["Zn", 0.0635, 0.8039, 0.922], ["Zn", 0.4834, 0.9945, 0.0047], ["Zn", 0.3262, 0.7976, 0.7749], ["O", 0.7492, 0.6225, 0.2343], ["Al", 0.6166, 0.5372, 0.7096], ["Zn", 0.1486, 0.4702, 0.8096], ["Zn", 0.4762, 0.325, 0.3571], ["O", 0.1922, 0.0972, 0.9893], ["Zn", 0.4853, 0.894, 0.2211], ["O", 0.0089, 0.5386, 0.7995], ["Zn", 0.6793, 0.6919, 0.8924], ["O", 0.2529, 0.2307, 0.4961], ["Zn", 0.6678, 0.874, 0.0295], ["Zn", 0.4948, 0.7448, 0.6279], ["Al", 0.5172, 0.9749, 0.7941], ["Zn", 0.0801, 0.5955, 0.1269], ["Zn", 0.6885, 0.2845, 0.461], ["O", 0.7237, 0.8012, 0.7882], ["O", 0.9149, 0.7814, 0.169], ["O", 0.449, 0.8135, 0.4901], ["Al", 0.1057, 0.482, 0.568], ["O", 0.5953, 0.8064, 0.2884], ["Zn", 0.2371, 0.979, 0.2948], ["O", 0.7707, 0.1581, 0.2763], ["O", 0.8274, 0.371, 0.2338], ["O", 0.843, 0.2773, 0.4802], ["O", 0.0112, 0.1777, 0.8558], ["O", 0.3637, 0.6289, 0.3528], ["O", 0.345, 0.851, 0.2811], ["Zn", 0.5213, 0.3565, 0.5993], ["Al", 0.9802, 0.258, 0.5199], ["Zn", 0.477, 0.3527, 0.8439], ["O", 0.8728, 0.4048, 0.9369], ["Zn", 0.3757, 0.1443, 0.7437], ["Zn", 0.2701, 0.4381, 0.0084], ["Zn", 0.6296, 0.2571, 0.0137], ["O", 0.0158, 0.9008, 0.5789], ["Al", 0.0916, 0.8812, 0.6971], ["Zn", 0.5669, 0.0789, 0.5681], ["O", 0.9789, 0.7324, 0.4067], ["O", 0.0253, 0.2162, 0.383], ["O", 0.4852, 0.4951, 0.7554], ["Zn", 0.9103, 0.0246, 0.5927], ["O", 0.3347, 0.6921, 0.0827], ["Zn", 0.1298, 0.6515, 0.3773], ["O", 0.5166, 0.685, 0.9253], ["O", 0.7732, 0.2221, 0.0808], ["O", 0.8702, 0.9977, 0.4375], ["O", 0.4307, 0.0303, 0.1424], ["O", 0.6614, 0.4391, 0.6218], ["O", 0.4007, 0.0354, 0.8586], ["Zn", 0.317, 0.5678, 0.2105], ["O", 0.109, 0.9917, 0.7817], ["O", 0.4224, 0.292, 0.7094], ["Zn", 0.6809, 0.2114, 0.7284], ["O", 0.1927, 0.9384, 0.1377], ["Zn", 0.0712, 0.0204, 0.0804], ["Zn", 0.5238, 0.4608, 0.1236], ["O", 0.4316, 0.423, 0.9856], ["O", 0.009, 0.146, 0.593], ["O", 0.5681, 0.2205, 0.157], ["O", 0.6399, 0.3441, 0.3319], ["O", 0.5151, 0.8475, 0.0747], ["Al", 0.9979, 0.6479, 0.7127], ["Zn", 0.1596, 0.2236, 0.9072], ["Zn", 0.9796, 0.0547, 0.3305], ["Zn", 0.9333, 0.602, 0.4766]]}, "run_times": ["r²SCAN and HSE06 on the channel's crystal in our DFT code (8 atoms): 64 s on 16 vCPUs (AMD EPYC).", "melt, quench and vibrations of the glass with PET-MAD, 6 runs (147 atoms): 2,968 to 3,508 s each on 4 vCPUs (AMD EPYC, Intel Xeon).", "r²SCAN relaxation of the glass in our DFT code, 6 runs (147 atoms): 330 to 1,006 s each on 16 vCPUs (Intel Xeon).", "levels of the glass in our DFT code, once with HSE06 and twice with dielectric-dependent PBE0, 6 runs (147 atoms): 983 to 1,627 s each on 16 vCPUs (Intel Xeon).", "melt and quench of the insulator on the channel with PET-MAD, 10 runs (310 atoms): 1,059 to 1,862 s each on 16 vCPUs (AMD EPYC, Intel Xeon).", "r²SCAN relaxation of the stack in our DFT code, 10 runs (310 atoms): 411 to 1,276 s each on 16 vCPUs (AMD EPYC, Intel Xeon)."]}